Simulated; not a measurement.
{"material": "Fm-3m Pt(100) on Pm-3m LuMg(100)", "family": "joints between two conductors", "design": {"substrate": "LuMg", "film": "Pt", "fit": 1}, "method": "One abrupt interface between two stoichiometric slabs in vacuum, at 0 K, with the film strained to the substrate. Indices are on the axes of each space group's standard setting. Each crystal was relaxed beforehand in r²SCAN+rVV10 in VASP. The learned potential PET-MAD ranked its faces and endings, and with D3 chose the arrangement, and but for magnetic metals and some other magnets set the film's thinning and inner displacements and each slab's far face, which DFT holds as they are. r²SCAN+rVV10 in our DFT code (PAW, 480 eV, dipole correction) relaxed up to 6 Å on each side of the interface, and the same atoms of each slab alone, for up to three pairs of endings. The values are those of the pair with the highest work of separation less the cost of its two cuts, which is the potential's less what the bare slabs gain in DFT.", "check_against_measurements": {"summary": "The works were compared with published values for 30 pairs. The 6 pairs of solid elements, whose values rest on estimated surface energies, were 0.27 J/m² off (root mean square), but the 24 of a metal on a carbide, nitride or boride, mostly measured as liquid drops and then raised by 28% (the median by which the solid metals' calculated surface energies exceed their liquids' measured surface tensions), were 1.3 J/m² too high on average, and their differences hardly beat predicting none (1.15 against 1.26 J/m²). The work functions of 41 faces, nearly all of elements, were 0.31 eV off, and 0.11 eV too low on average. Works between other compounds, and the distance, are unchecked. About a fifth of the library was added after this comparison: most of its magnets, ordered alloys and semimetals, every crystal of over 24 atoms, and those with Pr, Nd or a noble gas.", "properties": {"work of separation": {"bar": "missed, with an error in a change of 1.18 J/m², against a bar of 0.45 and 1.44 for predicting no change", "least_change_taken_as_resolved": "1.45 J/m²"}, "contact potential": {"bar": "missed, with an error in a change of 0.41 eV, against a bar of 0.30 and 0.82 for predicting no change", "least_change_taken_as_resolved": "0.45 eV"}}}, "known_limit": "Where our DFT code holds a lanthanide's 4f shell in the core, it uses pslibrary's PAW files with an added f projector. That projector was set by agreement with VASP, so a repeat in VASP isn't wholly independent.", "warnings": ["The 4f electrons of Lu are held in the core, as for a trivalent atom, by pslibrary's PAW files with an added f projector that was set by agreement with VASP.", "Nothing tests how far the two crystals would react in time, or whether this interface could be grown. Other faces, endings or oxygen contents can give very different values."], "substrate": {"formula": "LuMg", "space_group": "Pm-3m", "lattice_lengths_A": [3.71, 3.71, 3.71], "face": "(100)", "cells_in_the_ending": 1, "outer_planes_before_relaxing": "Lu, Mg at 1.9 Å", "on_the_relaxed_bare_face": "each element's outermost atom lies at a depth of 0.0 Å for Lu and 1.7 Å for Mg", "bare_work_function_eV": 3.23}, "film": {"formula": "Pt", "space_group": "Fm-3m", "lattice_lengths_A": [3.935, 3.935, 3.935], "face": "(100)", "cells_in_the_ending": 1, "outer_planes_before_relaxing": "Pt, Pt at 2.0 Å", "note": "The lattice lengths are the unstrained crystal's, and the bare levels the strained film's.", "bare_work_function_eV": 5.84}, "fit": "9 cells of Pt(100) on 5 of LuMg(100), with [01-1] along [012], in 68.8 Å² and 94 atoms; the film is strained by −0.6% and −0.6% in the plane and +1.1% along its normal", "values": {"work_of_separation_J_per_m2": 5.51, "shortest_distance_across_A": 2.49, "contact_potential_eV": 2.6}, "standard_errors": {}, "definitions": {"work_of_separation_J_per_m2": "The energy to part the interface into two relaxed slabs, with the film still strained.", "shortest_distance_across_A": "The shortest distance between an atom of the substrate and one of the film.", "contact_potential_eV": "The film's work function less the substrate's, on the bare faces that join."}, "search": ["the learned potential PET-MAD, with D3's dispersion, relaxed 32 placings of 2 pairs of endings, and has a work of separation of 5.34 J/m² for this one", "LuMg ends, before relaxing and in one cell of its face, in Lu, Mg at 1.9 Å"], "other_endings": ["in the same DFT with LuMg ending in Mg, Lu at 1.9 Å, which ranks 1.21 J/m² behind: contact potential +2.28 eV and work of separation 4.29 J/m², with a bare work function of 3.55 eV for LuMg and Pt–Mg nearest across (its joined cell's furthest atom, of Lu, moved 0.99 Å)"], "bonding": "shortest distance across 2.49 Å (Pt–Lu, the film's atom first); contacts within 1.17 times their covalent radii and 0.7 Å of both atoms' shortest: Pt–Lu 27.6 per nm² at 2.49–3.02 Å", "structure": {"cell_A": [[3.71, 7.419, 0.0], [-7.419, 3.71, 0.0], [0.0, 0.0, 38.4]], "symbols": "Mg Lu Mg Lu Mg Lu Mg Lu Mg Lu Mg Lu Mg Lu Mg Lu Mg Lu Mg Lu Mg Lu Mg Lu Mg Lu Mg Lu Mg Lu Mg Lu Mg Lu Mg Lu Mg Lu Mg Lu Pt Pt Pt Pt Pt Pt Pt Pt Pt Pt Pt Pt Pt Pt Pt Pt Pt Pt Pt Pt Pt Pt Pt Pt Pt Pt Pt Pt Pt Pt Pt Pt Pt Pt Pt Pt Pt Pt Pt Pt Pt Pt Pt Pt Pt Pt Pt Pt Pt Pt Pt Pt Pt Pt", "substrate_atoms": 40, "positions_from_the_learned_potential_A": [[-1.85, 5.56, 6.7], [-3.71, 3.71, 8.6], [-1.85, 5.56, 10.45], [-3.71, 3.71, 12.26], [-1.85, 5.56, 14.12], [-3.75, 3.68, 15.91], [-1.88, 5.44, 17.67], [-3.2, 3.23, 19.78], [-1.85, 9.27, 6.7], [-3.71, 7.42, 8.6], [-1.85, 9.27, 10.45], [-3.71, 7.42, 12.26], [-1.85, 9.27, 14.12], [-3.71, 7.41, 16.01], [-2.11, 9.45, 18.02], [-3.9, 6.78, 19.82], [-5.56, 5.56, 6.7], [-3.71, 11.13, 8.6], [-5.56, 5.56, 10.45], [0.0, 0.0, 12.26], [-5.56, 5.56, 14.12], [-3.7, 11.11, 15.83], [-5.62, 5.41, 17.69], [-0.36, 0.64, 19.82], [1.86, 5.56, 6.7], [0.0, 3.71, 8.6], [1.86, 5.56, 10.45], [0.0, 3.71, 12.26], [1.85, 5.56, 14.12], [0.09, 3.77, 15.93], [2.01, 5.74, 17.78], [0.35, 4.05, 19.76], [-1.85, 1.85, 6.7], [0.0, 7.42, 8.6], [-1.85, 1.85, 10.45], [0.0, 7.42, 12.26], [-1.85, 1.85, 14.12], [-0.09, 7.44, 16.0], [-1.78, 1.87, 17.45], [-0.39, 7.46, 19.77], [-3.0, 2.76, 31.7], [-1.15, 9.56, 29.77], [-3.0, 2.76, 27.79], [-1.14, 9.57, 25.83], [-3.04, 2.74, 23.78], [-1.2, 9.58, 21.54], [-1.76, 5.23, 31.7], [-3.62, 4.61, 29.77], [-1.77, 5.23, 27.79], [-3.62, 4.62, 25.79], [-1.77, 5.22, 23.81], [-3.64, 4.73, 21.83], [-0.53, 7.7, 31.7], [-2.38, 7.08, 29.77], [-0.53, 7.7, 27.79], [-2.38, 7.07, 25.83], [-0.5, 7.74, 23.84], [-2.3, 7.13, 21.83], [-0.53, 1.52, 31.7], [1.33, 8.32, 29.77], [-0.53, 1.52, 27.79], [1.33, 8.33, 25.82], [-0.53, 1.54, 23.81], [1.3, 8.33, 21.67], [0.71, 3.99, 31.7], [-1.15, 3.37, 29.77], [0.71, 3.99, 27.79], [-1.16, 3.37, 25.78], [0.71, 3.95, 23.78], [-1.2, 3.3, 21.74], [1.94, 6.47, 31.7], [0.09, 5.85, 29.77], [1.94, 6.46, 27.79], [0.08, 5.84, 25.81], [1.91, 6.45, 23.85], [0.09, 5.82, 21.82], [-5.47, 3.99, 31.7], [-3.62, 10.79, 29.77], [-5.48, 3.99, 27.79], [-3.62, 10.79, 25.8], [-5.45, 4.01, 23.82], [-3.6, 10.7, 22.04], [-4.24, 6.47, 31.7], [-6.09, 5.85, 29.77], [-4.24, 6.46, 27.79], [-6.1, 5.85, 25.82], [-4.28, 6.51, 23.82], [-6.09, 5.81, 21.49], [-3.0, 8.94, 31.7], [-4.86, 8.32, 29.77], [-3.0, 8.94, 27.79], [-4.87, 8.32, 25.83], [-2.97, 8.88, 23.88], [-4.91, 8.36, 21.69]], "relaxed_positions_A": [[-1.85, 5.56, 6.7], [-3.71, 3.71, 8.6], [-1.85, 5.56, 10.45], [-3.71, 3.71, 12.26], [-1.85, 5.56, 14.12], [-3.76, 3.67, 15.87], [-1.87, 5.43, 17.65], [-3.16, 3.22, 19.85], [-1.85, 9.27, 6.7], [-3.71, 7.42, 8.6], [-1.85, 9.27, 10.45], [-3.71, 7.42, 12.26], [-1.85, 9.27, 14.12], [-3.7, 7.4, 15.95], [-2.07, 9.45, 17.95], [-3.91, 6.76, 19.88], [-5.56, 5.56, 6.7], [-3.71, 11.13, 8.6], [-5.56, 5.56, 10.45], [0.0, 0.0, 12.26], [-5.56, 5.56, 14.12], [-3.69, 11.09, 15.76], [-5.66, 5.42, 17.68], [-0.34, 0.5, 19.87], [1.86, 5.56, 6.7], [0.0, 3.71, 8.6], [1.86, 5.56, 10.45], [0.0, 3.71, 12.26], [1.85, 5.56, 14.12], [0.1, 3.77, 15.9], [1.99, 5.7, 17.72], [0.36, 4.05, 19.83], [-1.85, 1.85, 6.7], [0.0, 7.42, 8.6], [-1.85, 1.85, 10.45], [0.0, 7.42, 12.26], [-1.85, 1.85, 14.12], [-0.09, 7.44, 15.97], [-1.76, 1.85, 17.45], [-0.42, 7.47, 19.84], [-3.0, 2.77, 31.74], [-1.14, 9.57, 29.81], [-3.0, 2.77, 27.83], [-1.13, 9.59, 25.88], [-3.04, 2.76, 23.82], [-1.25, 9.63, 21.51], [-1.76, 5.24, 31.74], [-3.62, 4.63, 29.81], [-1.76, 5.24, 27.83], [-3.61, 4.64, 25.84], [-1.77, 5.24, 23.85], [-3.66, 4.75, 21.87], [-0.52, 7.72, 31.74], [-2.38, 7.1, 29.81], [-0.53, 7.72, 27.83], [-2.37, 7.08, 25.87], [-0.48, 7.76, 23.88], [-2.31, 7.17, 21.88], [-0.52, 1.54, 31.74], [1.33, 8.33, 29.81], [-0.53, 1.53, 27.83], [1.34, 8.33, 25.88], [-0.55, 1.57, 23.89], [1.3, 8.35, 21.67], [0.71, 4.01, 31.74], [-1.14, 3.39, 29.81], [0.71, 4.01, 27.83], [-1.16, 3.39, 25.84], [0.72, 3.95, 23.82], [-1.2, 3.32, 21.79], [1.95, 6.48, 31.74], [0.09, 5.86, 29.81], [1.95, 6.48, 27.83], [0.08, 5.84, 25.86], [1.9, 6.44, 23.92], [0.08, 5.83, 21.87], [-5.47, 4.01, 31.74], [-3.62, 10.81, 29.81], [-5.47, 4.01, 27.83], [-3.61, 10.81, 25.86], [-5.43, 4.05, 23.89], [-3.61, 10.76, 22.17], [-4.23, 6.48, 31.74], [-6.09, 5.86, 29.81], [-4.23, 6.48, 27.83], [-6.1, 5.86, 25.87], [-4.29, 6.54, 23.85], [-6.12, 5.8, 21.48], [-3.0, 8.95, 31.74], [-4.85, 8.33, 29.81], [-3.0, 8.95, 27.83], [-4.86, 8.33, 25.88], [-2.95, 8.9, 23.94], [-4.9, 8.42, 21.66]], "largest_force_eV_per_A": 0.045}, "run_times": ["structure search with the learned potential PET-MAD and D3 (94 atoms): 224 s on 16 vCPUs (AMD EPYC).", "r²SCAN+rVV10 relaxation of a slab in our DFT code, 4 runs (40 to 94 atoms): 67 to 1,232 s each on 16 vCPUs (AMD EPYC, Intel Xeon).", "r²SCAN+rVV10 single point of a slab in our DFT code, 4 runs (40 to 94 atoms): 39 to 885 s each on 16 vCPUs (AMD EPYC, Intel Xeon).", "r²SCAN+rVV10 relaxation of a slab in our DFT code (54 atoms): 38 s on 16 vCPUs (AMD EPYC).", "r²SCAN+rVV10 single point of a slab in our DFT code (54 atoms): 67 s on 16 vCPUs (AMD EPYC)."]}